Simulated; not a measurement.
{"formula": "PdTcBr6", "space_group": "C2/m", "property": "refractive index and optical absorption", "method": {"name": "r²SCAN+rVV10 by independent particles, moved to HSE06's gap, without excitons, local fields, phonons or spin–orbit coupling", "program": "dft", "known_error": "We have no test on magnets, and in our tests on 54 other crystals with direct gaps over 1.2 eV, it missed the refractive index measured below the gap by 3% on average."}, "notes": ["The onsets share the error of HSE06's gap. In our one test on a magnet of a 4d or 5d metal HSE06's gap was about 2 eV wider than the measured one, and in 44 magnetic insulators of 3d metals it missed by 0.7 eV on average.", "The remaining notes are on the crystal's structure and ground state.", "Without a U, the gap in r²SCAN+rVV10 of a compound with moments on an open d shell can be several times too narrow.", "r²SCAN+rVV10 can choose the wrong magnetic order, or give one to a crystal that really has none."], "caution": "Some of these results are doubtful; see the notes after them.", "structure": {"cell": {"a": 6.623, "b": 10.904, "c": 6.686, "beta": 105.29}, "sites": [["Pd", "2a", 0, 0, 0], ["Tc", "2c", 0, 0, 0.5], ["Br", "4i", 0.3617, 0, 0.7256], ["Br", "8j", 0.1058, 0.1589, 0.2677]], "relaxed_in": "r²SCAN+rVV10", "starting_structure": "a calculated one from the Alexandria database"}, "values": {"refractive_index_at_long_wavelengths": 2.39, "electronic_permittivity": 5.71, "refractive_index_at_589_nm": 2.85, "refractive_index_at_589_nm_by_polarisation": {"at 8° from a": 2.67, "nearly perpendicular to the ac plane": 2.75, "nearly perpendicular to the ab plane": 3.12}, "birefringence_at_long_wavelengths": 0.307, "birefringence_at_589_nm": 0.452, "abbe_number": null, "onset_of_direct_absorption_at_1_per_μm_eV": 2.07, "onset_above_band_gap_eV": 0.35, "onset_of_direct_absorption_at_10_per_μm_eV": 2.34, "direct_absorption_at_589_nm_per_μm": 1.3, "efficiency_of_an_ideal_solar_cell_0.5_μm_thick_by_direct_absorption_percent": 17.8}, "ground_state": {"method": "r²SCAN+rVV10", "program": "dft", "energy_above_hull_meV_per_atom": 45, "magnetic_order": "antiferromagnetic"}, "notes_on_the_results": {"notes": ["Every transition is moved up by 0.98 eV, which makes the least direct gap 1.77 eV, as in HSE06. The band gap in HSE06 is 1.72 eV, and without phonons nothing is absorbed between the two.", "The transition across r²SCAN+rVV10's least direct gap is forbidden or nearly so: its Kane energy 2|p|²/m is under 0.01 eV. The first transition at that point whose mean Kane energy is 1 eV or more lies 2.44 eV higher.", "Direct absorption that is under 1 per μm, but can still matter in a thick piece, begins at the least direct gap of 1.77 eV.", "Some polarisation reaches 1 per μm at 2.04 eV, and at 2.15 eV all of them do, a spread of 0.11 eV. The first polarisation lies at 51° from c and the last at 28° from a, 77° apart.", "Up to 9 eV, the mean ε₂, smoothed by 0.1 eV, has peaks of 5.2 at 3.3 eV, 6.0 at 4.7 eV and 2.8 at 7.3 eV.", "Light of 589 nm lies above the direct gap, so the index there is the real part of a complex one, which we haven't tested and which can change fast with the wavelength. The mean index rises by 0.0301 from 656 to 486 nm, for an Abbe number of 61.7, which doesn't count, since the crystal absorbs at or near those wavelengths.", "Sunlight (AM1.5G) offers 21.9 mA/cm² above the band gap of 1.72 eV, of which a film 500 nm thick on a mirror, with no reflection at its front, absorbs 13.8. With only the radiative loss of a perfect absorber with that gap, a film's efficiency would be 17.8%. That is as uncertain as the absorption near the edge.", "The shift exceeds the gap that it corrects, so the strength of the absorption near the edge is uncertain. Where that absorption is strong, the index is uncertain too, even at long wavelengths. In a magnet one shift for all transitions is crude, and those within an ion's own shell, which colour many such crystals, are missing. Local fields would lower the index and the absorption most for light polarised perpendicular to its chains.", "The remaining notes are on the crystal's structure and ground state.", "Started from a learned potential's guess instead, DFT relaxes the crystal into another form, with space group C2/m and 27.50 Å³ per atom, which is 12 meV per atom lower, and which the energy above the hull doesn't count."]}, "run_times": {"this_property": ["HSE06 single point with band energies (16 atoms, 18 k-points, bands at 8 k-points, spin-polarised): 68 s on 16 vCPUs (Intel Xeon).", "r²SCAN+rVV10 single point with independent-particle optics (16 atoms, 96 k-points, 178 bands, k·p interpolation between the k-points, spin-polarised): 2.7 min on 16 vCPUs (Intel Xeon).", "r²SCAN+rVV10 single point with independent-particle optics (16 atoms, 96 k-points, 1 k-point for the optics, 46 empty bands, spin-polarised): 97 s on 16 vCPUs (Intel Xeon).", "Together these used 88 vCPU-minutes."]}}